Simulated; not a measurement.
{"formula": "AgInP2O7", "space_group": "P2_1/c", "property": "dielectric response", "method": {"name": "r²SCAN perturbation theory, at 0 K", "program": "dft", "known_error": "In our tests against measurements, in r²SCAN, electronic permittivities under 5, in transition metals' compounds, were typically 10% off (4 crystals), and static ones under 20 were 4% off (85, mostly measured at room temperature)."}, "notes": ["The indices and the reflectance, at normal incidence, hold well below the gap and above the vibrations, and the polarisability is by Clausius and Mossotti's relation. A single permittivity is a mean over directions, and the single index and the reflectance follow from the mean electronic permittivity. The principal indices are listed lowest first, and the birefringence is their spread.", "Tensors have x along a and y in the plane of a and b, and a Born tensor is that of the atom at its site's listed position, with a row for each direction of the field. An element's sites are numbered in the structure's order.", "The listed frequencies are harmonic, at Γ and transverse, with each degenerate set given once. Stability away from Γ wasn't calculated.", "The remaining notes are on the crystal's structure and ground state.", "r²SCAN puts Cu's and Ag's filled d levels too high, so such a compound's gap is typically 0.8 to 1.5 eV too narrow, and can close."], "structure": {"cell": {"a": 7.504, "b": 8.302, "c": 9.859, "beta": 111.93}, "sites": [["Ag", "4e", 0.2021, 0.0293, 0.1895], ["In", "4e", 0.2453, 0.0041, 0.7461], ["P", "4e", 0.1769, 0.7114, 0.9484], ["P", "4e", 0.4216, 0.2476, 0.0376], ["O", "4e", 0.0439, 0.5889, 0.8465], ["O", "4e", 0.1347, 0.6145, 0.3939], ["O", "4e", 0.1941, 0.7032, 0.1065], ["O", "4e", 0.3251, 0.2156, 0.8751], ["O", "4e", 0.309, 0.1334, 0.5877], ["O", "4e", 0.3785, 0.6627, 0.9368], ["O", "4e", 0.471, 0.0936, 0.1305]], "relaxed_in": "r²SCAN", "starting_structure": "a measured one from the Crystallography Open Database"}, "values": {"static_permittivity": 8.89, "electronic_permittivity": 2.95, "ionic_permittivity": 5.94, "refractive_index": 1.72, "principal_refractive_indices": [1.706, 1.718, 1.727], "birefringence": 0.022, "reflectance_below_the_gap": 0.07, "electronic_polarisability_Å3_per_formula_unit": 13.4, "static_permittivity_tensor": [[6.87, 0, 0.68], [0, 10.0, 0], [0.68, 0, 9.79]], "electronic_permittivity_tensor": [[2.94, 0, -0.04], [0, 2.95, 0], [-0.04, 0, 2.95]], "born_charges_e": [{"site": "Ag", "mean": 1.37, "tensor": [[1.53, 0.03, -0.08], [0.08, 1.35, -0.01], [-0.13, 0.11, 1.25]]}, {"site": "In", "mean": 3.55, "tensor": [[3.44, -0.02, -0.07], [-0.04, 3.59, -0.33], [0.09, 0.28, 3.62]]}, {"site": "P1", "mean": 3.66, "tensor": [[3.53, 0.03, 0.05], [0.35, 3.7, -0.15], [-0.04, 0.01, 3.77]]}, {"site": "P2", "mean": 3.65, "tensor": [[3.7, 0.12, 0.06], [-0.19, 3.49, 0.11], [-0.19, 0.03, 3.76]]}, {"site": "O1", "mean": -1.76, "tensor": [[-1.82, -0.57, -0.54], [-0.44, -1.73, -0.69], [-0.36, -0.64, -1.72]]}, {"site": "O2", "mean": -1.76, "tensor": [[-1.55, -0.01, 0.08], [0.04, -2.22, -0.58], [0.08, -0.52, -1.5]]}, {"site": "O3", "mean": -1.71, "tensor": [[-1.09, -0.08, 0.41], [-0.13, -1.55, 0.4], [0.35, 0.35, -2.49]]}, {"site": "O4", "mean": -1.72, "tensor": [[-1.03, -0.04, -0.18], [-0.01, -1.56, -0.44], [-0.12, -0.39, -2.56]]}, {"site": "O5", "mean": -1.73, "tensor": [[-1.83, -0.75, 0.51], [-0.72, -1.91, 0.44], [0.56, 0.43, -1.45]]}, {"site": "O6", "mean": -1.87, "tensor": [[-3.26, -0.29, -0.14], [-0.34, -1.26, -0.11], [-0.1, -0.1, -1.09]]}, {"site": "O7", "mean": -1.7, "tensor": [[-1.61, 0.05, -0.1], [0.15, -1.89, 0.65], [-0.14, 0.58, -1.59]]}], "infrared_active_frequencies_cm-1": [33, 34, 59, 64, 91, 100, 102, 112, 123, 129, 140, 144, 157, 160, 162, 170, 175, 193, 195, 210, 211, 238, 240, 252, 268, 304, 321, 338, 342, 356, 361, 391, 401, 424, 431, 469, 475, 502, 504, 520, 523, 543, 550, 574, 579, 598, 604, 712, 719, 924, 941, 1016, 1021, 1024, 1031, 1071, 1073, 1106, 1110, 1152, 1156, 1197, 1239], "permittivity_that_each_adds": [0.93, 0.87, 0.37, 0.11, 0.01, 0.0, 0.06, 0.05, 0.16, 0.05, 0.08, 0.24, 0.35, 0.0, 0.3, 0.09, 0.0, 0.43, 0.04, 0.14, 0.03, 0.06, 0.08, 0.07, 0.06, 0.09, 0.05, 0.03, 0.01, 0.04, 0.02, 0.01, 0.04, 0.01, 0.02, 0.0, 0.01, 0.01, 0.18, 0.0, 0.06, 0.04, 0.0, 0.05, 0.03, 0.04, 0.01, 0.03, 0.01, 0.13, 0.01, 0.01, 0.03, 0.07, 0.01, 0.04, 0.02, 0.15, 0.02, 0.02, 0.02, 0.03, 0.01], "other_optical_frequencies_cm-1": [32, 35, 47, 58, 67, 71, 88, 95, 100, 105, 106, 124, 129, 133, 139, 153, 157, 163, 173, 181, 182, 188, 208, 211, 240, 248, 252, 279, 300, 332, 343, 347, 360, 365, 394, 407, 434, 435, 471, 476, 506, 507, 517, 519, 549, 551, 566, 583, 605, 608, 723, 734, 926, 939, 1011, 1015, 1035, 1044, 1067, 1087, 1091, 1118, 1125, 1138, 1174, 1232], "highest_polar_longitudinal_frequency_cm-1": 1254}, "ground_state": {"method": "r²SCAN", "program": "dft", "energy_above_hull_meV_per_atom": 0, "magnetic_order": "none"}, "notes_on_the_results": {"notes": ["Of the 5.94 that the ions add to the mean permittivity, 0.93 comes from the vibration at 33 cm⁻¹ (kinetic energy 83% Ag) and 0.87 from that at 34 cm⁻¹ (92% Ag). The polar vibrations' mean frequency, weighted by what each adds and taken over inverse squares, is 57 cm⁻¹.", "The lowest optical vibration's kinetic energy is 93% Ag, and the highest one's 60% O and 40% P.", "The structure's symmetry forbids piezoelectricity."]}, "run_times": {"this_property": ["r²SCAN DFPT Γ-point phonons, permittivity and Born charges with their ground state (44 atoms, 20 k-points, further k-points of its own for the field's response): 3.6 min on 16 vCPUs (AMD EPYC)."]}}